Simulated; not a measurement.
{"formula": "FeCoP4", "space_group": "P2/m", "property": "electric field gradients and quadrupole couplings", "method": {"name": "r²SCAN", "program": "dft", "known_error": "In our tests on 74 crystals, none a known magnet or with a U, 83 quadrupole couplings lay typically 10% from the measured ones, but small ones can be far off, and in four salts with nearly degenerate d orbitals Fe's Mössbauer splittings were mostly 1.6 to 3 times too large."}, "notes": ["The gradients are for atoms at rest. Vzz is the tensor's principal value of largest size. A coupling is the size of eQVzz/h, for the isotope's tabulated quadrupole moment Q (Stone, IAEA, INDC(NDS)-0833, 2021). A site's number counts its element's sites in the structure's order.", "The gradients are those of the magnetic state, whose order, uneven filling of the orbitals or slight distortion can give a site a gradient or an asymmetry that the structure's symmetry forbids. Where it makes a site's atoms differ, the largest is given. An NQR line leaves out the hyperfine field of that order, which would split it.", "The remaining notes are on the crystal's structure and ground state.", "r²SCAN puts the magnetic metals Cr, Fe and Co too low in energy beside many of their compounds, so one that has been made can seem unstable, most of all where that element is among its competing phases.", "r²SCAN can give a metal moments that are too large, or that the real one lacks, and can choose the wrong order."], "caution": "Some of these results are doubtful; see the notes after them.", "values": {"sites": {"Fe": {"Vzz_1e21_V_per_m2": 6.62, "asymmetry": 0.92}, "Co": {"Vzz_1e21_V_per_m2": -7.85, "asymmetry": 0.96, "Vzz_axis": "towards a neighbouring P", "isotope": "59Co", "quadrupole_coupling_size_MHz": 79.7, "highest_NQR_line_MHz": 15.4}, "P1": {"Vzz_1e21_V_per_m2": -7.77, "asymmetry": 0.63}, "P2": {"Vzz_1e21_V_per_m2": -6.58, "asymmetry": 0.45}}}, "structure": {"cell": {"a": 4.882, "b": 2.81, "c": 5.605, "beta": 89.94}, "sites": [["Fe", "1a", 0, 0, 0], ["Co", "1h", 0.5, 0.5, 0.5], ["P", "2m", 0.1711, 0, 0.6324], ["P", "2n", 0.3248, 0.5, 0.1267]], "relaxed_in": "r²SCAN", "starting_structure": "a guess, made by putting other elements into another crystal's structure, and relaxing or resizing it with learned potentials"}, "ground_state": {"method": "r²SCAN", "program": "dft", "energy_above_hull_meV_per_atom": 33, "magnetic_order": "antiferromagnetic", "kind_of_order_is_decided_in_this_method": false}, "notes_on_the_results": {"notes": ["By Löwdin's projections, Co's d orbitals hold 7.90 electrons, and dxy + dx²−y² − (dxz + dyz)/2 − dz² is −0.17, with z along the axis of Vzz. These counts move charge from anions to cations, so they compare only between sites with like neighbours, and to about 0.03 electron. A positive imbalance makes Vzz more positive, but uneven p orbitals, which aren't counted, often outweigh it.", "At Fe, P1 and P2, a coarser mesh of k-points may change the gradient by up to a quarter, or by 0.04 × 10²¹ V/m² where it is small.", "Where the asymmetry is near 1, Vzz's sign and axis say little.", "The remaining notes are on the crystal's structure and ground state.", "The magnetic order is undecided, since the lowest states are too close to rank with confidence."]}, "run_times": {"this_property": ["r²SCAN single point with electric field gradients, 2 runs (12 atoms, spin-polarised): 49 s (540 k-points) and 69 s (1,152 k-points) on 16 vCPUs (AMD EPYC).", "r²SCAN single point (12 atoms, 768 k-points, spin-polarised): 57 s on 16 vCPUs (AMD EPYC).", "Together these used 47 vCPU-minutes."]}}